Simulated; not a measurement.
{"formula": "La2FeSbO7", "space_group": "Imma", "property": "Bader charges", "method": {"name": "r²SCAN+U (U = 2.5 eV on Fe), with Bader's analysis of the density", "program": "our DFT code", "known_error": "In our tests on over 100 crystals, our DFT code's and VASP's mean charges of an element differed by 0.01 e in the median, and by about 0.3 e at most, in perchlorates, where our DFT code's match a calculation with all the electrons."}, "notes": ["A Bader charge is not an oxidation state: in a salt it's usually smaller, and in an alloy it also counts how the atoms share the space.", "Our own script averages the atoms' charges, and gives any maximum of the density on a bond between two like atoms of a non-metal or metalloid to those atoms.", "The values leave out spin–orbit coupling.", "The remaining notes are on the crystal's structure and ground state.", "In our tests on oxides, the gap in r²SCAN with a U missed measured ones by 0.5 eV on average, and was about as often too wide as too narrow.", "r²SCAN+U can choose the wrong magnetic order, or give one to a crystal that really has none."], "values": {"mean_charges_e": {"La": 2.16, "Fe": 1.96, "Sb": 3.04, "O": -1.33}, "mean_basin_volumes_Å3": {"La": 17.8, "Fe": 8.1, "Sb": 9.2, "O": 13.6}}, "structure": {"cell": {"a": 7.45, "b": 7.532, "c": 10.566}, "sites": [["La", "4a", 0, 0, 0], ["La", "4c", 0.25, 0.25, 0.25], ["Fe", "4d", 0.25, 0.25, 0.75], ["Sb", "4b", 0, 0, 0.5], ["O", "4e", 0, 0.25, 0.1262], ["O", "4e", 0, 0.25, 0.4282], ["O", "4e", 0, 0.25, 0.8298], ["O", "16j", 0.1957, 0.0422, 0.6241]], "relaxed_in": "r²SCAN+U (U = 2.5 eV on Fe)", "starting_structure": "a guess, made by putting other elements into another crystal's structure, and relaxing or resizing it with learned potentials"}, "ground_state": {"method": "r²SCAN+U", "program": "our DFT code", "energy_above_hull_meV_per_atom": 18, "magnetic_order": "antiferromagnetic"}, "run_times": {"this_property": ["Our DFT code, r²SCAN+U single point with Bader charges (22 atoms, 5×5×5 k-mesh, spin-polarised): 37 s on 16 vCPUs (AMD EPYC)."]}}